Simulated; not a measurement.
{"formula": "Ti4AuZnN2", "space_group": "P-6m2", "property": "electric field gradients and quadrupole couplings", "method": {"name": "r²SCAN", "program": "dft", "known_error": "These runs use's own PAW data, which differ from the ground state's."}, "notes": ["The gradients are for atoms at rest. Vzz is the tensor's principal value of largest size. A coupling is the size of eQVzz/h, for the isotope's tabulated quadrupole moment Q (Stone, IAEA, INDC(NDS)-0833, 2021). A site's number counts its element's sites in the structure's order.", "Spin–orbit coupling is left out, which can move the gradients at and beside Au. In our tests it moved some heavy elements' by next to nothing, and Bi's in Bi₂Se₃ by over half."], "caution": "Some of these results are doubtful; see the notes after them.", "structure": {"cell": {"a": 3.013, "c": 13.409}, "sites": [["Ti", "2g", 0, 0, 0.336], ["Ti", "2h", "1/3", "2/3", 0.168], ["Au", "1a", 0, 0, 0], ["Zn", "1d", "1/3", "2/3", 0.5], ["N", "2i", "2/3", "1/3", 0.2522]], "relaxed_in": "r²SCAN", "starting_structure": "a calculated one from the Open Quantum Materials Database"}, "values": {"sites": {"Ti1": {"Vzz_1e21_V_per_m2": 1.94, "asymmetry": 0.0, "isotope": "49Ti", "quadrupole_coupling_size_MHz": 11.6, "highest_NQR_line_MHz": 2.49}, "Ti2": {"Vzz_1e21_V_per_m2": 1.82, "asymmetry": 0.0, "isotope": "49Ti", "quadrupole_coupling_size_MHz": 10.8, "highest_NQR_line_MHz": 2.32}, "Au": {"Vzz_1e21_V_per_m2": -38.6, "asymmetry": 0.0, "Vzz_axis": "along c", "isotope": "197Au", "quadrupole_coupling_size_MHz": 511, "highest_NQR_line_MHz": 255}, "Zn": {"Vzz_1e21_V_per_m2": -10.2, "asymmetry": 0.0, "isotope": "67Zn", "quadrupole_coupling_size_MHz": 30.0, "highest_NQR_line_MHz": 8.99}, "N": {"Vzz_1e21_V_per_m2": -0.17, "asymmetry": 0.0, "isotope": "14N", "quadrupole_coupling_size_MHz": 0.084, "highest_NQR_line_MHz": 0.063}}}, "ground_state": {"method": "r²SCAN", "program": "dft", "energy_above_hull_meV_per_atom": 42, "magnetic_order": "none"}, "notes_on_the_results": {"notes": ["By Löwdin's projections in the DFT code, Au's d orbitals hold 9.59 electrons, and dxy + dx²−y² − (dxz + dyz)/2 − dz² is +0.08, with z along the axis of Vzz. These counts move charge from anions to cations, so they compare only between sites with like neighbours, and to about 0.03 electron. A positive imbalance makes Vzz more positive, but uneven p orbitals, which aren't counted, often outweigh it.", "The gradient at Au is less sure than the known error says. Those of linear gold(I) were 11 to 38% too small, and those of square-planar gold(III) up to 1.9 mm/s off, most of all where the measured one is near zero.", "At Ti1, Ti2, Zn and N, a coarser mesh of k-points may change the gradient by up to a quarter, or by 0.04 × 10²¹ V/m² where it is small."]}, "run_times": {"this_property": ["r²SCAN single point with electric field gradients (8 atoms, 4,374 k-points): 46 s on 4 vCPUs (Intel Xeon).", "r²SCAN single point with electric field gradients on a coarser k-mesh as a check (8 atoms, 2,205 k-points): 42 s on 4 vCPUs (Intel Xeon).", "r²SCAN single point (8 atoms, 1,024 k-points): 29 s on 4 vCPUs (AMD EPYC).", "Together these used 7.8 vCPU-minutes."]}}